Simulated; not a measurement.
{"formula": "NaTl2GaF6", "space_group": "Fm-3m", "property": "band gap", "method": {"name": "HSE06, without phonons or spin–orbit coupling, but for the values that name the coupling", "program": "dft", "known_error": "In our tests on ten halides of Tl or Pb, HSE06 without spin–orbit coupling missed the measured gap by 0.3 eV on average, either way."}, "notes": ["The change that spin–orbit coupling makes to the gap is from HSE06 made self-consistent with it.", "In our tests on five halides of Tl or Pb, HSE06's gap with the coupling was 0.4 to 1.0 eV narrower than the measured one."], "structure": {"cell": {"a": 8.404}, "sites": [["Na", "4a", 0, 0, 0], ["Tl", "8c", 0.25, 0.25, 0.25], ["Ga", "4b", 0.5, 0.5, 0.5], ["F", "24e", 0.2733, 0, 0]], "relaxed_in": "r²SCAN", "starting_structure": "a calculated one from the Materials Project"}, "values": {"band_gap_eV": 5.59, "gap_type": "direct", "valence_top_at": "X", "conduction_bottom_at": "X", "least_direct_gap_eV": 5.59, "band_gap_with_spin_orbit_eV": 5.38, "least_direct_gap_with_spin_orbit_eV": 5.38}, "ground_state": {"method": "r²SCAN", "program": "dft", "energy_above_hull_meV_per_atom": 0, "band_gap_eV": 4.89, "band_gap_with_spin_orbit_eV": 4.66, "magnetic_order": "none"}, "run_times": {"this_property": ["HSE06 single point (10 atoms, 4×4×4 k-mesh): 8 s on 16 vCPUs (AMD EPYC).", "HSE06 single point with band energies (10 atoms, 3×3×3 k-mesh, bands at 1 k-point): 6 s on 16 vCPUs (AMD EPYC).", "HSE06+SOC single point with band energies (10 atoms, 3×3×3 k-mesh, bands at 1 k-point): 21 s on 16 vCPUs (AMD EPYC).", "Together these used 9.3 vCPU-minutes."]}}